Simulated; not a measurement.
{"formula": "Sr3TaAs3O", "space_group": "Pnma", "property": "lattice thermal conductivity", "of": {"temperature_K": 600}, "method": {"name": "the phonons' Boltzmann equation with three-phonon, four-phonon and isotope scattering, and wave-like tunnelling between branches, on forces from r²SCAN+rVV10", "program": "The DFT code, phono3py 4.13 and FourPhonon 1.3, with our own scripts for the force constants", "known_error": "In our test of r²SCAN near 300 K on 44 crystals that are bonded in three dimensions, it lay typically 13% above single crystals' measured values and 50% above polycrystals', and one in ten was off by a factor of 2."}, "notes": ["The conductivity is a mean over directions, for the perfect lattice as it is at 0 K, whether or not that survives to this temperature.", "The force constants were fitted to the forces in 46 randomly displaced supercells, with Born charges found by perturbation theory with r²SCAN.", "The strongest bonds set the cubic forces' share, which says little of a loosely held atom.", "The carriers' medians are weighted by the heat that each mode carries, and that of the free path needn't be the product of the other two. These medians follow whichever modes still carry the heat, so more scattering can raise them.", "Branches are counted from the lowest at each wavevector.", "The phonons' mesh has 225 wavevectors, and a listed mode's share of the heat is that of all its equivalent wavevectors together. The modes nearest Γ also stand for the longer waves that the mesh misses, so their shares, and those of the lowest frequencies, depend on the mesh.", "Tunnelling between branches is in the conductivity, and is left out of the shares of the heat and of the medians.", "An element's sites are numbered in the order in which the structure lists them.", "Wavevectors q are in the reciprocal axes of the conventional cell.", "The values leave out spin–orbit coupling.", "The remaining notes are on the crystal's structure and ground state.", "The gap in r²SCAN+rVV10 is typically 20 to 30% too narrow, by our tests."], "values": {"conductivity_W_per_m_K": 1.8, "conductivity_by_axis_W_per_m_K": {"a": 2.1, "b": 2.0, "c": 1.2}, "isotopically_pure_conductivity_W_per_m_K": 1.8, "conductivity_in_100_nm_grains_W_per_m_K": 1.3, "conductivity_by_axis_within_one_100_nm_grain_W_per_m_K": {"a": 1.6, "b": 1.6, "c": 0.82}, "frequency_below_which_heat_is_carried_in_100_nm_grains_cm-1": {"50%": 46, "90%": 93}, "percent_of_heat_by_the_lowest_three_branches_in_100_nm_grains": 46, "lattice_thermal_diffusivity_mm2_per_s": 1.2, "isochoric_heat_capacity_MJ_per_m3_K": 1.47, "heat_carriers": {"median_free_path_nm": 17, "median_speed_km_per_s": 1.9, "median_lifetime_ps": 7.2, "percent_of_heat_capacity_that_carries_half_the_heat": 1.3}, "frequency_below_which_heat_is_carried_cm-1": {"50%": 37, "90%": 84}, "percent_of_heat_by_frequency_cm-1": {"0 to 20": 23, "20 to 40": 32, "40 to 60": 23, "60 to 80": 11, "80 to 100": 6, "100 to 120": 3, "over 120": 3}, "percent_of_heat_by_branch": {"1": 27, "2": 19, "3": 11, "4": 9, "5": 5, "6": 2, "7 to 96": 27}, "modes_that_carry_the_most_heat": [{"branch": 1, "at": "q = (1/9, 0, 0)", "equivalent_wavevectors": 2, "frequency_cm-1": 11, "speed_km_per_s": 1.9, "lifetime_ps": 180, "percent_of_heat": 3.2}, {"branch": 2, "at": "q = (0, 0, 1/5)", "equivalent_wavevectors": 2, "frequency_cm-1": 10, "speed_km_per_s": 2.0, "lifetime_ps": 190, "percent_of_heat": 3.1}, {"branch": 1, "at": "q = (1/9, 0, 1/5)", "equivalent_wavevectors": 4, "frequency_cm-1": 14, "speed_km_per_s": 1.8, "lifetime_ps": 100, "percent_of_heat": 2.5}, {"branch": 2, "at": "q = (0, 1/5, 0)", "equivalent_wavevectors": 2, "frequency_cm-1": 12, "speed_km_per_s": 2.0, "lifetime_ps": 110, "percent_of_heat": 2.5}, {"branch": 2, "at": "q = (1/9, 0, 0)", "equivalent_wavevectors": 2, "frequency_cm-1": 12, "speed_km_per_s": 2.0, "lifetime_ps": 120, "percent_of_heat": 2.5}, {"branch": 4, "at": "q = (1/9, 1/5, 1/5)", "equivalent_wavevectors": 8, "frequency_cm-1": 37, "speed_km_per_s": 3.6, "lifetime_ps": 12, "percent_of_heat": 2.2}, {"branch": 1, "at": "q = (0, 1/5, 1/5)", "equivalent_wavevectors": 4, "frequency_cm-1": 16, "speed_km_per_s": 1.9, "lifetime_ps": 68, "percent_of_heat": 2.2}, {"branch": 1, "at": "q = (0, 0, 1/5)", "equivalent_wavevectors": 2, "frequency_cm-1": 9, "speed_km_per_s": 1.6, "lifetime_ps": 200, "percent_of_heat": 2.2}], "heat_capacity_weighted_anharmonic_linewidth_percent_of_frequency": 2.9, "that_linewidth_without_four_phonon_scattering_percent": 1.9, "cubic_forces_at_classical_thermal_displacements_percent_of_harmonic": 24, "four_phonon_percent_of_heat_carrying_phonons_scattering": 10, "tunnelling_percent_of_conductivity": 11}, "structure": {"cell": {"a": 6.392, "b": 10.68, "c": 12.94}, "sites": [["Sr", "4c", 0.2321, 0.25, 0.1287], ["Sr", "8d", 0.2471, 0.5436, 0.3717], ["Ta", "4c", 0.1584, 0.25, 0.5488], ["As", "4c", 0.2366, 0.25, 0.3642], ["As", "8d", 0.2378, 0.5481, 0.1238], ["O", "4c", 0.3657, 0.25, 0.9456]], "relaxed_in": "r²SCAN+rVV10", "starting_structure": "a measured one from the Crystallography Open Database"}, "ground_state": {"method": "r²SCAN+rVV10", "program": "dft", "energy_above_hull_meV_per_atom": 0, "magnetic_order": "none"}, "notes_on_the_results": {"notes": ["The conductivity would be 12% higher without four-phonon scattering, and 1% lower in the relaxation-time approximation.", "Our own correction for the longest sound waves, which phono3py's mesh samples poorly, gives 11% of the conductivity.", "The grains' walls are taken to scatter every phonon. The conductivity in grains includes 0.20 W/(m K) of tunnelling, which was calculated again with the walls' scattering added to the modes' widths. The values by axis within one grain include tunnelling.", "Tunnelling isn't calculated again for the mean values without four-phonon scattering and with one isotope of each element, but is held at 0.20 W/(m K).", "By the fitted force constants, the lowest optical mode at Γ is 24 cm⁻¹, moving the atoms mostly along b, with 38% of its kinetic energy on As (31% on As2), 36% on Sr (27% on Sr2) and 23% on Ta; and the lowest mode of the waves that double the cell, at q = (0, 0, 1/2), is 19 cm⁻¹, moving the atoms mostly along b, with 37% of its kinetic energy on Sr (26% on Sr2 and 12% on Sr1), 34% on As (25% on As2) and 26% on Ta. Under 40 cm⁻¹ the fit can be off by tens of cm⁻¹, and can hide a weak instability. A mode can be low because its atoms are heavy, so these shares needn't show which atom is held most loosely.", "A separate calculation of its harmonic spectrum, by frozen waves, found no imaginary mode at its own wavevectors."]}, "run_times": {"this_property": ["Drawing of randomly displaced supercells: 2 s on 4 vCPUs (Intel Xeon).", "r²SCAN+rVV10 single point, 50 runs: from 19 s (128 atoms, 1 k-point) to 2.9 min (160 atoms, 2×2×2 k-mesh) on 16 vCPUs (AMD EPYC), summing to 39 min.", "r²SCAN DFPT permittivity and Born charges with their ground state (32 atoms, 24 k-points, further k-points of its own for the field's response): 85 s on 16 vCPUs (AMD EPYC).", "phono3py and FourPhonon, phonon Boltzmann transport with three-phonon scattering and randomly sampled four-phonon processes, after a fit of force constants to given forces (32 atoms, 225 three-phonon q-points): 5.6 min on 16 vCPUs (AMD EPYC).", "Together these used 12 vCPU-hours."]}}